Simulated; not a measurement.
{"formula": "K2Co(SeO4)2·6H2O", "space_group": "P2_1/c", "property": "a calculation that gave no result", "of": {"calculation": "Bader's analysis"}, "method": {"name": "Bader's analysis, for the crystal as relaxed in r²SCAN+U (U = 2.3 eV on Co)", "program": "dft"}, "notes": ["The remaining notes are on the crystal's structure and ground state.", "In our tests on oxides, the gap in r²SCAN with a U missed measured ones by 0.5 eV on average, and was about as often too wide as too narrow.", "r²SCAN+U can choose the wrong magnetic order, or give one to a crystal that really has none."], "caution": "The crystal's structure or ground state is in some doubt; see the notes after the results.", "structure": {"cell": {"a": 6.29, "b": 12.26, "c": 9.173, "beta": 103.74}, "sites": [["K", "4e", 0.3378, 0.1636, 0.6373], ["Co", "2a", 0, 0, 0], ["H", "4e", 0.0047, 0.1891, 0.8578], ["H", "4e", 0.0742, 0.5995, 0.7648], ["H", "4e", 0.0996, 0.1195, 0.2542], ["H", "4e", 0.3186, 0.0813, 0.2148], ["H", "4e", 0.3342, 0.5571, 0.3952], ["H", "4e", 0.3383, 0.6387, 0.529], ["Se", "4e", 0.2785, 0.6336, 0.0856], ["O", "4e", 0.0355, 0.1144, 0.8297], ["O", "4e", 0.0346, 0.6736, 0.1034], ["O", "4e", 0.1699, 0.1082, 0.171], ["O", "4e", 0.2582, 0.5696, 0.9258], ["O", "4e", 0.2933, 0.565, 0.4917], ["O", "4e", 0.3916, 0.5508, 0.2241], ["O", "4e", 0.4419, 0.7399, 0.0932]], "relaxed_in": "r²SCAN+U (U = 2.3 eV on Co)", "starting_structure": "a calculated one from the Materials Project"}, "ground_state": {"method": "r²SCAN+U", "program": "dft", "energy_above_hull_meV_per_atom": 0, "magnetic_order": "ferromagnetic", "kind_of_order_is_decided_in_this_method": false}, "notes_on_the_results": {"notes": ["The DFT code has no result, since this run didn't finish.", "The remaining notes are on the crystal's structure and ground state.", "The magnetic order is undecided, since the lowest states are too close to rank with confidence."]}, "run_times": {"this_calculation": ["r²SCAN+U single point with Bader charges, stopped by an error, 3 runs (62 atoms, 63 k-points, spin-polarised): 7.2 to 17 min each on 16 vCPUs (AMD EPYC), summing to 33 min."]}}